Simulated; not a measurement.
{"formula": "K2ZnP4O12", "space_group": "Cc", "property": "infrared spectrum", "method": {"name": "r²SCAN, from the harmonic vibrations at Γ and the Born charges", "program": "dft", "known_error": "In our tests of r²SCAN on 200 measured infrared and Raman lines of 41 crystals, half of the frequencies were within 1.6% and nine in ten within 7%, soft ones worst, but no intensity was compared with a measurement."}, "notes": ["By symmetry, the optical modes are 55A′ + 56A″, seen in both Raman and infrared spectra.", "Only a few kinds of bond are examined in naming a mode's motion, so it may also stretch others.", "The lines are at their harmonic, transverse frequencies. Stability away from Γ wasn't calculated. Intensities are areas, averaged over directions and for a mole of the formula as it's written. A relative one has the largest as 100. Brackets give the direction of the field that is absorbed. Only the main shares of the kinetic energy are given.", "The remaining notes are on the crystal's structure and ground state.", "The gap in r²SCAN is typically 20 to 30% too narrow, by our tests."], "values": {"infrared_active_lines": 111, "strongest_line_cm-1": 994, "its_intensity_km_per_mol": 1603, "total_intensity_km_per_mol": 11806, "highest_polar_longitudinal_frequency_cm-1": 1324, "lines": [{"frequency_cm-1": 51, "symmetry": "A″ (∥ b)", "relative_intensity": 0, "raman_active": true, "kinetic_energy": "O 50%, K 36%"}, {"frequency_cm-1": 61, "symmetry": "A′ (⊥ b)", "relative_intensity": 3, "raman_active": true, "kinetic_energy": "K 44%, O 38%, P 16%"}, {"frequency_cm-1": 63, "symmetry": "A″ (∥ b)", "relative_intensity": 0, "raman_active": true, "kinetic_energy": "O 51%, K 28%, P 21%"}, {"frequency_cm-1": 72, "symmetry": "A′ (⊥ b)", "relative_intensity": 0, "raman_active": true, "kinetic_energy": "O 73%"}, {"frequency_cm-1": 75, "symmetry": "A″ (∥ b)", "relative_intensity": 0, "raman_active": true, "kinetic_energy": "K 53%, O 34%"}, {"frequency_cm-1": 78, "symmetry": "A′ (⊥ b)", "relative_intensity": 0, "raman_active": true, "kinetic_energy": "K 49%, O 41%"}, {"frequency_cm-1": 82, "symmetry": "A″ (∥ b)", "relative_intensity": 0, "raman_active": true, "kinetic_energy": "Zn 52%, K 26%, O 19%"}, {"frequency_cm-1": 88, "symmetry": "A′ (⊥ b)", "relative_intensity": 0, "raman_active": true, "kinetic_energy": "K 80%"}, {"frequency_cm-1": 92, "symmetry": "A″ (∥ b)", "relative_intensity": 2, "raman_active": true, "kinetic_energy": "K 55%, O 27%"}, {"frequency_cm-1": 98, "symmetry": "A′ (⊥ b)", "relative_intensity": 0, "raman_active": true, "kinetic_energy": "K 44%, O 30%, Zn 17%"}, {"frequency_cm-1": 100, "symmetry": "A′ (⊥ b)", "relative_intensity": 3, "raman_active": true, "kinetic_energy": "O 46%, Zn 25%, K 19%"}, {"frequency_cm-1": 103, "symmetry": "A″ (∥ b)", "relative_intensity": 0, "raman_active": true, "kinetic_energy": "O 44%, K 32%"}, {"frequency_cm-1": 104, "symmetry": "A′ (⊥ b)", "relative_intensity": 1, "raman_active": true, "kinetic_energy": "O 46%, Zn 18%, K 18%"}, {"frequency_cm-1": 106, "symmetry": "A″ (∥ b)", "relative_intensity": 0, "raman_active": true, "kinetic_energy": "K 53%, O 27%"}, {"frequency_cm-1": 114, "symmetry": "A″ (∥ b)", "relative_intensity": 0, "raman_active": true, "kinetic_energy": "O 37%, Zn 23%, K 20%"}, {"frequency_cm-1": 117, "symmetry": "A″ (∥ b)", "relative_intensity": 0, "raman_active": true, "kinetic_energy": "K 54%, O 31%"}, {"frequency_cm-1": 118, "symmetry": "A′ (⊥ b)", "relative_intensity": 5, "raman_active": true, "kinetic_energy": "O 49%, K 20%, P 17%"}, {"frequency_cm-1": 122, "symmetry": "A′ (⊥ b)", "relative_intensity": 3, "raman_active": true, "kinetic_energy": "K 64%, Zn 18%"}, {"frequency_cm-1": 124, "symmetry": "A″ (∥ b)", "relative_intensity": 0, "raman_active": true, "kinetic_energy": "K 41%, O 37%"}, {"frequency_cm-1": 134, "symmetry": "A′ (⊥ b)", "relative_intensity": 0, "raman_active": true, "kinetic_energy": "K 57%, O 23%"}, {"frequency_cm-1": 135, "symmetry": "A″ (∥ b)", "relative_intensity": 0, "raman_active": true, "kinetic_energy": "O 54%, P 21%, Zn 18%"}, {"frequency_cm-1": 141, "symmetry": "A′ (⊥ b)", "relative_intensity": 3, "raman_active": true, "kinetic_energy": "O 39%, K 27%, Zn 22%"}, {"frequency_cm-1": 144, "symmetry": "A″ (∥ b)", "relative_intensity": 4, "raman_active": true, "kinetic_energy": "K 55%, O 34%"}, {"frequency_cm-1": 152, "symmetry": "A″ (∥ b)", "relative_intensity": 0, "raman_active": true, "kinetic_energy": "O 60%, P 20%, K 16%"}, {"frequency_cm-1": 152, "symmetry": "A′ (⊥ b)", "relative_intensity": 0, "raman_active": true, "kinetic_energy": "K 51%, O 34%"}, {"frequency_cm-1": 163, "symmetry": "A′ (⊥ b)", "relative_intensity": 1, "raman_active": true, "kinetic_energy": "O 61%, P 19%"}, {"frequency_cm-1": 166, "symmetry": "A″ (∥ b)", "relative_intensity": 1, "raman_active": true, "kinetic_energy": "O 47%, Zn 26%"}, {"frequency_cm-1": 168, "symmetry": "A′ (⊥ b)", "relative_intensity": 0, "raman_active": true, "kinetic_energy": "O 51%, Zn 37%"}, {"frequency_cm-1": 172, "symmetry": "A″ (∥ b)", "relative_intensity": 0, "raman_active": true, "kinetic_energy": "O 44%, K 35%"}, {"frequency_cm-1": 179, "symmetry": "A″ (∥ b)", "relative_intensity": 0, "raman_active": true, "kinetic_energy": "O 73%"}, {"frequency_cm-1": 182, "symmetry": "A″ (∥ b)", "relative_intensity": 0, "raman_active": true, "kinetic_energy": "O 51%, K 36%"}, {"frequency_cm-1": 184, "symmetry": "A′ (⊥ b)", "relative_intensity": 6, "raman_active": true, "kinetic_energy": "O 42%, K 41%"}, {"frequency_cm-1": 189, "symmetry": "A′ (⊥ b)", "relative_intensity": 0, "raman_active": true, "kinetic_energy": "O 72%"}, {"frequency_cm-1": 195, "symmetry": "A″ (∥ b)", "relative_intensity": 0, "raman_active": true, "kinetic_energy": "O 82%"}, {"frequency_cm-1": 205, "symmetry": "A′ (⊥ b)", "relative_intensity": 0, "raman_active": true, "kinetic_energy": "O 80%"}, {"frequency_cm-1": 208, "symmetry": "A″ (∥ b)", "relative_intensity": 0, "raman_active": true, "kinetic_energy": "O 80%"}, {"frequency_cm-1": 226, "symmetry": "A′ (⊥ b)", "relative_intensity": 4, "raman_active": true, "kinetic_energy": "O 53%, Zn 31%"}, {"frequency_cm-1": 243, "symmetry": "A″ (∥ b)", "relative_intensity": 1, "raman_active": true, "kinetic_energy": "O 62%, Zn 22%"}, {"frequency_cm-1": 252, "symmetry": "A′ (⊥ b)", "relative_intensity": 0, "raman_active": true, "kinetic_energy": "O 57%, Zn 27%"}, {"frequency_cm-1": 255, "symmetry": "A″ (∥ b)", "relative_intensity": 7, "raman_active": true, "kinetic_energy": "O 65%, Zn 24%"}, {"frequency_cm-1": 260, "symmetry": "A′ (⊥ b)", "relative_intensity": 0, "raman_active": true, "kinetic_energy": "O 96%"}, {"frequency_cm-1": 281, "symmetry": "A″ (∥ b)", "relative_intensity": 0, "raman_active": true, "kinetic_energy": "O 77%, P 17%"}, {"frequency_cm-1": 289, "symmetry": "A″ (∥ b)", "relative_intensity": 0, "raman_active": true, "kinetic_energy": "O 88%"}, {"frequency_cm-1": 289, "symmetry": "A′ (⊥ b)", "relative_intensity": 0, "raman_active": true, "kinetic_energy": "O 92%"}, {"frequency_cm-1": 289, "symmetry": "A′ (⊥ b)", "relative_intensity": 0, "raman_active": true, "kinetic_energy": "O 92%"}, {"frequency_cm-1": 308, "symmetry": "A″ (∥ b)", "relative_intensity": 1, "raman_active": true, "kinetic_energy": "O 87%"}, {"frequency_cm-1": 310, "symmetry": "A″ (∥ b)", "relative_intensity": 0, "raman_active": true, "kinetic_energy": "O 92%"}, {"frequency_cm-1": 315, "symmetry": "A′ (⊥ b)", "relative_intensity": 1, "raman_active": true, "kinetic_energy": "O 91%"}, {"frequency_cm-1": 321, "symmetry": "A′ (⊥ b)", "relative_intensity": 0, "raman_active": true, "kinetic_energy": "O 87%"}, {"frequency_cm-1": 335, "symmetry": "A′ (⊥ b)", "relative_intensity": 2, "raman_active": true, "kinetic_energy": "O 90%"}, {"frequency_cm-1": 339, "symmetry": "A″ (∥ b)", "relative_intensity": 0, "raman_active": true, "kinetic_energy": "O 86%"}, {"frequency_cm-1": 344, "symmetry": "A′ (⊥ b)", "relative_intensity": 3, "raman_active": true, "kinetic_energy": "O 85%"}, {"frequency_cm-1": 348, "symmetry": "A″ (∥ b)", "relative_intensity": 0, "raman_active": true, "kinetic_energy": "O 86%"}, {"frequency_cm-1": 359, "symmetry": "A′ (⊥ b)", "relative_intensity": 0, "raman_active": true, "kinetic_energy": "O 87%"}, {"frequency_cm-1": 368, "symmetry": "A″ (∥ b)", "relative_intensity": 0, "raman_active": true, "kinetic_energy": "O 80%, P 19%"}, {"frequency_cm-1": 392, "symmetry": "A′ (⊥ b)", "relative_intensity": 0, "raman_active": true, "kinetic_energy": "O 83%, P 16%"}, {"frequency_cm-1": 394, "symmetry": "A″ (∥ b)", "relative_intensity": 0, "raman_active": true, "kinetic_energy": "O 92%"}, {"frequency_cm-1": 404, "symmetry": "A′ (⊥ b)", "relative_intensity": 6, "raman_active": true, "kinetic_energy": "O 79%, P 20%"}, {"frequency_cm-1": 406, "symmetry": "A″ (∥ b)", "relative_intensity": 0, "raman_active": true, "kinetic_energy": "O 78%, P 22%"}, {"frequency_cm-1": 413, "symmetry": "A″ (∥ b)", "relative_intensity": 0, "raman_active": true, "kinetic_energy": "O 74%, P 25%"}, {"frequency_cm-1": 420, "symmetry": "A′ (⊥ b)", "relative_intensity": 0, "raman_active": true, "kinetic_energy": "O 80%, P 20%"}, {"frequency_cm-1": 435, "symmetry": "A″ (∥ b)", "relative_intensity": 0, "raman_active": true, "kinetic_energy": "O 86%"}, {"frequency_cm-1": 439, "symmetry": "A′ (⊥ b)", "relative_intensity": 2, "raman_active": true, "kinetic_energy": "O 85%"}, {"frequency_cm-1": 464, "symmetry": "A′ (⊥ b)", "relative_intensity": 44, "raman_active": true, "kinetic_energy": "O 56%, P 44%"}, {"frequency_cm-1": 478, "symmetry": "A″ (∥ b)", "relative_intensity": 32, "raman_active": true, "kinetic_energy": "O 59%, P 41%"}, {"frequency_cm-1": 494, "symmetry": "A″ (∥ b)", "relative_intensity": 0, "raman_active": true, "kinetic_energy": "O 66%, P 34%"}, {"frequency_cm-1": 494, "symmetry": "A′ (⊥ b)", "relative_intensity": 14, "raman_active": true, "kinetic_energy": "O 70%, P 29%"}, {"frequency_cm-1": 497, "symmetry": "A′ (⊥ b)", "relative_intensity": 0, "raman_active": true, "kinetic_energy": "O 65%, P 34%"}, {"frequency_cm-1": 509, "symmetry": "A″ (∥ b)", "relative_intensity": 0, "raman_active": true, "kinetic_energy": "O 79%, P 20%"}, {"frequency_cm-1": 517, "symmetry": "A″ (∥ b)", "relative_intensity": 0, "raman_active": true, "kinetic_energy": "O 75%, P 24%"}, {"frequency_cm-1": 519, "symmetry": "A′ (⊥ b)", "relative_intensity": 4, "raman_active": true, "kinetic_energy": "O 83%, P 17%"}, {"frequency_cm-1": 525, "symmetry": "A′ (⊥ b)", "relative_intensity": 16, "raman_active": true, "kinetic_energy": "O 76%, P 23%"}, {"frequency_cm-1": 533, "symmetry": "A″ (∥ b)", "relative_intensity": 0, "raman_active": true, "kinetic_energy": "O 69%, P 29%"}, {"frequency_cm-1": 540, "symmetry": "A′ (⊥ b)", "relative_intensity": 20, "raman_active": true, "kinetic_energy": "O 73%, P 27%"}, {"frequency_cm-1": 564, "symmetry": "A″ (∥ b)", "relative_intensity": 0, "raman_active": true, "kinetic_energy": "O 80%, P 19%"}, {"frequency_cm-1": 568, "symmetry": "A″ (∥ b)", "relative_intensity": 0, "raman_active": true, "kinetic_energy": "O 78%, P 22%"}, {"frequency_cm-1": 581, "symmetry": "A′ (⊥ b)", "relative_intensity": 2, "raman_active": true, "kinetic_energy": "O 74%, P 25%"}, {"frequency_cm-1": 595, "symmetry": "A′ (⊥ b)", "relative_intensity": 1, "raman_active": true, "kinetic_energy": "O 78%, P 21%"}, {"frequency_cm-1": 596, "symmetry": "A″ (∥ b)", "relative_intensity": 0, "raman_active": true, "kinetic_energy": "O 76%, P 24%"}, {"frequency_cm-1": 652, "symmetry": "A′ (⊥ b)", "relative_intensity": 0, "raman_active": true, "kinetic_energy": "O 54%, P 46%"}, {"frequency_cm-1": 665, "symmetry": "A″ (∥ b)", "relative_intensity": 0, "raman_active": true, "kinetic_energy": "O 54%, P 45%"}, {"frequency_cm-1": 684, "symmetry": "A″ (∥ b)", "relative_intensity": 3, "raman_active": true, "kinetic_energy": "O 54%, P 46%"}, {"frequency_cm-1": 706, "symmetry": "A′ (⊥ b)", "relative_intensity": 2, "raman_active": true, "kinetic_energy": "P 56%, O 44%"}, {"frequency_cm-1": 713, "symmetry": "A′ (⊥ b)", "relative_intensity": 4, "raman_active": true, "kinetic_energy": "P 53%, O 47%"}, {"frequency_cm-1": 746, "symmetry": "A″ (∥ b)", "relative_intensity": 0, "raman_active": true, "kinetic_energy": "P 69%, O 31%"}, {"frequency_cm-1": 767, "symmetry": "A″ (∥ b)", "relative_intensity": 6, "raman_active": true, "kinetic_energy": "P 62%, O 38%", "motion": "stretches P–O"}, {"frequency_cm-1": 791, "symmetry": "A′ (⊥ b)", "relative_intensity": 2, "raman_active": true, "kinetic_energy": "P 71%, O 29%", "motion": "stretches P–O"}, {"frequency_cm-1": 895, "symmetry": "A′ (⊥ b)", "relative_intensity": 56, "raman_active": true, "kinetic_energy": "O 88%", "motion": "stretches P–O"}, {"frequency_cm-1": 921, "symmetry": "A″ (∥ b)", "relative_intensity": 48, "raman_active": true, "kinetic_energy": "O 85%", "motion": "stretches P–O"}, {"frequency_cm-1": 953, "symmetry": "A″ (∥ b)", "relative_intensity": 5, "raman_active": true, "kinetic_energy": "O 84%, P 16%", "motion": "stretches P–O"}, {"frequency_cm-1": 994, "symmetry": "A′ (⊥ b)", "relative_intensity": 100, "raman_active": true, "kinetic_energy": "O 79%, P 21%", "motion": "stretches P–O"}, {"frequency_cm-1": 1012, "symmetry": "A′ (⊥ b)", "relative_intensity": 45, "raman_active": true, "kinetic_energy": "O 79%, P 21%", "motion": "stretches P–O"}, {"frequency_cm-1": 1033, "symmetry": "A″ (∥ b)", "relative_intensity": 2, "raman_active": true, "kinetic_energy": "O 85%", "motion": "stretches P–O"}, {"frequency_cm-1": 1065, "symmetry": "A′ (⊥ b)", "relative_intensity": 45, "raman_active": true, "kinetic_energy": "O 77%, P 23%", "motion": "stretches P–O"}, {"frequency_cm-1": 1068, "symmetry": "A′ (⊥ b)", "relative_intensity": 15, "raman_active": true, "kinetic_energy": "O 89%", "motion": "stretches P–O"}, {"frequency_cm-1": 1069, "symmetry": "A″ (∥ b)", "relative_intensity": 0, "raman_active": true, "kinetic_energy": "O 72%, P 28%", "motion": "stretches P–O"}, {"frequency_cm-1": 1079, "symmetry": "A″ (∥ b)", "relative_intensity": 4, "raman_active": true, "kinetic_energy": "O 87%", "motion": "stretches P–O"}, {"frequency_cm-1": 1090, "symmetry": "A″ (∥ b)", "relative_intensity": 7, "raman_active": true, "kinetic_energy": "O 83%, P 17%", "motion": "stretches P–O"}, {"frequency_cm-1": 1100, "symmetry": "A′ (⊥ b)", "relative_intensity": 9, "raman_active": true, "kinetic_energy": "O 79%, P 21%", "motion": "stretches P–O"}, {"frequency_cm-1": 1106, "symmetry": "A′ (⊥ b)", "relative_intensity": 13, "raman_active": true, "kinetic_energy": "O 80%, P 19%", "motion": "stretches P–O"}, {"frequency_cm-1": 1129, "symmetry": "A″ (∥ b)", "relative_intensity": 1, "raman_active": true, "kinetic_energy": "O 71%, P 29%", "motion": "stretches P–O"}, {"frequency_cm-1": 1138, "symmetry": "A″ (∥ b)", "relative_intensity": 3, "raman_active": true, "kinetic_energy": "O 71%, P 29%", "motion": "stretches P–O"}, {"frequency_cm-1": 1157, "symmetry": "A′ (⊥ b)", "relative_intensity": 0, "raman_active": true, "kinetic_energy": "O 72%, P 28%", "motion": "stretches P–O"}, {"frequency_cm-1": 1231, "symmetry": "A′ (⊥ b)", "relative_intensity": 11, "raman_active": true, "kinetic_energy": "O 54%, P 46%", "motion": "stretches P–O"}, {"frequency_cm-1": 1232, "symmetry": "A″ (∥ b)", "relative_intensity": 4, "raman_active": true, "kinetic_energy": "O 55%, P 45%", "motion": "stretches P–O"}, {"frequency_cm-1": 1234, "symmetry": "A′ (⊥ b)", "relative_intensity": 3, "raman_active": true, "kinetic_energy": "O 54%, P 46%", "motion": "stretches P–O"}, {"frequency_cm-1": 1267, "symmetry": "A″ (∥ b)", "relative_intensity": 54, "raman_active": true, "kinetic_energy": "O 55%, P 45%", "motion": "stretches P–O"}, {"frequency_cm-1": 1269, "symmetry": "A′ (⊥ b)", "relative_intensity": 48, "raman_active": true, "kinetic_energy": "O 54%, P 46%", "motion": "stretches P–O"}, {"frequency_cm-1": 1277, "symmetry": "A″ (∥ b)", "relative_intensity": 27, "raman_active": true, "kinetic_energy": "O 55%, P 45%", "motion": "stretches P–O"}, {"frequency_cm-1": 1285, "symmetry": "A′ (⊥ b)", "relative_intensity": 8, "raman_active": true, "kinetic_energy": "O 56%, P 44%", "motion": "stretches P–O"}, {"frequency_cm-1": 1302, "symmetry": "A″ (∥ b)", "relative_intensity": 2, "raman_active": true, "kinetic_energy": "O 56%, P 44%", "motion": "stretches P–O"}]}, "structure": {"cell": {"a": 11.106, "b": 12.519, "c": 7.651, "beta": 102.7}, "sites": [["K", "4a", 0, 0.1261, 0], ["K", "4a", 0.2001, 0.3655, 0.8337], ["Zn", "4a", 0.367, 0.1553, 0.1684], ["P", "4a", 0.0316, 0.1599, 0.494], ["P", "4a", 0.1867, 0.3114, 0.3394], ["P", "4a", 0.2587, 0.0736, 0.7567], ["P", "4a", 0.4795, 0.0765, 0.6011], ["O", "4a", 0.0019, 0.2368, 0.6282], ["O", "4a", 0.0834, 0.2216, 0.3407], ["O", "4a", 0.1016, 0.4115, 0.2581], ["O", "4a", 0.1482, 0.0897, 0.5868], ["O", "4a", 0.2382, 0.142, 0.9075], ["O", "4a", 0.2559, 0.3407, 0.5203], ["O", "4a", 0.2567, 0.2787, 0.2014], ["O", "4a", 0.27, 0.0444, 0.2788], ["O", "4a", 0.3737, 0.1234, 0.6909], ["O", "4a", 0.4379, 0.4161, 0.8983], ["O", "4a", 0.4673, 0.0411, 0.0743], ["O", "4a", 0.4893, 0.1489, 0.4497]], "relaxed_in": "r²SCAN", "starting_structure": "a calculated one from the Materials Project"}, "ground_state": {"method": "r²SCAN", "program": "dft", "energy_above_hull_meV_per_atom": 5, "magnetic_order": "none"}, "notes_on_the_results": {"notes": ["The Born charges, as means over directions and each element's atoms, are 1.22 for K, 2.45 for Zn, 3.47 for P and −1.56 for O. A line's dipole needn't follow from the mean Born charges, since their principal values run from 2.81 to 4.01 for P and from −3.65 to −0.82 for O."]}, "run_times": {"this_property": ["r²SCAN DFPT Γ-point phonons, permittivity and Born charges with their ground state (38 atoms, 24 k-points, further k-points of its own for the field's response): 5.0 min on 16 vCPUs (Intel Xeon)."]}}